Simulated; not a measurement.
{"formula": "AgSb5O13", "space_group": "Cmcm", "property": "spin–orbit splittings at the band edges", "method": {"name": "r²SCAN with spin–orbit coupling", "program": "dft", "known_error": "In our tests on 11 semiconductors with no atom heavier than tellurium, r²SCAN's split-off energies were typically 5% under the measured ones (in Carrier and Wei, arXiv:cond-mat/0403409), while its gaps are usually too narrow, and its spin splittings have had only one test against measurement (Sakano et al., arXiv:1205.3005)."}, "notes": ["The bands, and so the gap, were made self-consistent with spin–orbit coupling, with no atom moved.", "The crystal has an inversion, which with time reversal keeps every level twofold, so no band's spins are split.", "Coordinates of k are in the reciprocal axes of the conventional cell.", "The remaining notes are on the crystal's structure and ground state.", "r²SCAN puts Cu's and Ag's filled d levels too high, so such a compound's gap is typically 0.8 to 1.5 eV too narrow, and can close.", "With spin–orbit coupling a gap in r²SCAN is usually too narrow, so it needn't be nearer the real one than the gap without."], "caution": "The crystal's structure or ground state is in some doubt; see the notes after the results.", "structure": {"cell": {"a": 6.605, "b": 8.915, "c": 16.584}, "sites": [["Ag", "4c", 0, 0.1311, 0.25], ["Sb", "4a", 0, 0, 0], ["Sb", "8f", 0, 0.232, 0.6395], ["Sb", "8f", 0, 0.3853, 0.0794], ["O", "4c", 0, 0.8266, 0.25], ["O", "8e", 0.3105, 0, 0], ["O", "8f", 0, 0.0138, 0.6148], ["O", "8f", 0, 0.2261, 0.5103], ["O", "8f", 0, 0.4466, 0.6526], ["O", "16h", 0.2023, 0.27, 0.1352]], "relaxed_in": "r²SCAN", "starting_structure": "a guess, made by putting other elements into another crystal's structure, and relaxing or resizing it with learned potentials"}, "values": {"r²SCAN_gap_without_the_coupling_eV": 0.97, "r²SCAN_gap_with_the_coupling_eV": 0.86, "valence_top_at": "near k = (0.5, 0, 0)", "conduction_bottom_at": "Γ", "valence_spin_splitting_meV": 0, "valence_spin_splitting_coefficient_α_eV_Å": 0, "conduction_spin_splitting_meV": 0, "conduction_spin_splitting_coefficient_α_eV_Å": 0}, "ground_state": {"method": "r²SCAN", "program": "dft", "energy_above_hull_meV_per_atom": 0, "magnetic_order": "none"}, "notes_on_the_results": {"notes": ["Without the coupling, neither edge is a threefold level that lies clear of the other bands, so no split-off energy is given.", "The remaining notes are on the crystal's structure and ground state.", "The ground state's band edges weren't searched for again with spin–orbit coupling, so its gap with that may be too wide."]}, "run_times": {"this_property": ["r²SCAN+SOC single point with band energies (38 atoms, 30 k-points, with a search for the band edges over many further k-points): 81 s on 16 vCPUs (AMD EPYC)."]}}